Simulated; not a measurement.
{"formula": "La2TiPd3Ge4", "space_group": "P-4m2", "property": "electric field gradients and quadrupole couplings", "method": {"name": "r²SCAN", "program": "our DFT code", "known_error": "In our tests on 74 crystals, 83 quadrupole couplings of various elements lay typically 10% from the measured ones, and within 25% four times in five, though small ones can be far off."}, "notes": ["The gradients are for atoms at rest. Vzz is the tensor's principal value of largest size. A coupling is the size of eQVzz/h, for the isotope's tabulated quadrupole moment Q (Stone, IAEA, INDC(NDS)-0833, 2021). A site's number counts its element's sites in the structure's order."], "caution": "Some of these results are doubtful; see the notes after them.", "values": {"sites": {"La": {"Vzz_1e21_V_per_m2": 3.84, "asymmetry": 0.68, "Vzz_axis": "along c", "isotope": "139La", "quadrupole_coupling_size_MHz": 19.1, "highest_NQR_line_MHz": 3.89}, "Ti": {"Vzz_1e21_V_per_m2": 0.21, "asymmetry": 0.0, "isotope": "49Ti", "quadrupole_coupling_size_MHz": 1.28, "highest_NQR_line_MHz": 0.275}, "Pd1": {"Vzz_1e21_V_per_m2": 2.7, "asymmetry": 0.0, "isotope": "105Pd", "quadrupole_coupling_size_MHz": 43.1, "highest_NQR_line_MHz": 12.9}, "Pd2": {"Vzz_1e21_V_per_m2": -3.45, "asymmetry": 0.4, "isotope": "105Pd", "quadrupole_coupling_size_MHz": 55.1, "highest_NQR_line_MHz": 16.0}, "Ge1": {"Vzz_1e21_V_per_m2": -10.6, "asymmetry": 0.0, "isotope": "73Ge", "quadrupole_coupling_size_MHz": 50.2, "highest_NQR_line_MHz": 8.37}, "Ge2": {"Vzz_1e21_V_per_m2": -10.4, "asymmetry": 0.0, "isotope": "73Ge", "quadrupole_coupling_size_MHz": 49.1, "highest_NQR_line_MHz": 8.19}, "Ge3": {"Vzz_1e21_V_per_m2": -7.41, "asymmetry": 0.6, "isotope": "73Ge", "quadrupole_coupling_size_MHz": 35.1, "highest_NQR_line_MHz": 5.68}}}, "structure": {"cell": {"a": 4.291, "c": 10.752}, "sites": [["La", "2g", 0, 0.5, 0.2602], ["Ti", "1a", 0, 0, 0], ["Pd", "1b", 0.5, 0.5, 0], ["Pd", "2g", 0, 0.5, 0.6245], ["Ge", "1c", 0.5, 0.5, 0.5], ["Ge", "1d", 0, 0, 0.5], ["Ge", "2g", 0, 0.5, 0.8621]], "relaxed_in": "r²SCAN", "starting_structure": "a calculated one from the Alexandria database"}, "ground_state": {"method": "r²SCAN", "program": "our DFT code", "energy_above_hull_meV_per_atom": 35, "magnetic_order": "none"}, "notes_on_the_results": {"notes": ["The gradient at Pd1 and Pd2 is what is left of large parts that cancel. In our repeats of gradients over 0.3 × 10²¹ V/m² that passed our other checks, our DFT code's and VASP's sizes differed by over a quarter at 3 of 36 sites of Pd and 12 of 55 of Pt.", "At Ti, Pd1, Pd2, Ge1, Ge2 and Ge3, a coarser mesh of k-points may change the gradient by up to a quarter, or by 0.04 × 10²¹ V/m² where it is small."]}, "run_times": {"this_property": ["Our DFT code, r²SCAN single point with electric field gradients, 2 runs (10 atoms): 22 s (968 k-points) and 27 s (1,960 k-points) on 16 vCPUs (AMD EPYC)."]}}